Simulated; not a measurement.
{"material": "Pm-3m ScAl₃(111) on Fm-3m Rh₂P(111)", "family": "joints between two conductors", "design": {"substrate": "Rh2P", "film": "ScAl3", "fit": 1}, "method": "One abrupt interface between two stoichiometric slabs in vacuum, at 0 K, with the film strained to the substrate. Indices are on the axes of each space group's standard setting. Each crystal was relaxed beforehand in r²SCAN+rVV10 in VASP. The learned potential PET-MAD ranked its faces and endings, and with D3 chose the arrangement, and but for magnetic metals and some other magnets set the film's thinning and inner displacements and each slab's far face, which DFT holds as they are. r²SCAN+rVV10 in our DFT code (PAW, 480 eV, dipole correction) relaxed up to 6 Å on each side of the interface, and the same atoms of each slab alone, for up to three pairs of endings. The values are those of the pair with the highest work of separation less the cost of its two cuts, which is the potential's less what the bare slabs gain in DFT.", "check_against_measurements": {"summary": "The works were compared with published values for 30 pairs. The 6 pairs of solid elements, whose values rest on estimated surface energies, were 0.27 J/m² off (root mean square), but the 24 of a metal on a carbide, nitride or boride, mostly measured as liquid drops and then raised by 28% (the median by which the solid metals' calculated surface energies exceed their liquids' measured surface tensions), were 1.3 J/m² too high on average, and their differences hardly beat predicting none (1.15 against 1.26 J/m²). The work functions of 41 faces, nearly all of elements, were 0.31 eV off, and 0.11 eV too low on average. Works between other compounds, and the distance, are unchecked. About a fifth of the library was added after this comparison: most of its magnets, ordered alloys and semimetals, every crystal of over 24 atoms, and those with Pr, Nd or a noble gas.", "properties": {"work of separation": {"bar": "missed, with an error in a change of 1.18 J/m², against a bar of 0.45 and 1.44 for predicting no change", "least_change_taken_as_resolved": "1.45 J/m²"}, "contact potential": {"bar": "missed, with an error in a change of 0.41 eV, against a bar of 0.30 and 0.82 for predicting no change", "least_change_taken_as_resolved": "0.45 eV"}}}, "warnings": ["Nothing tests how far the two crystals would react in time, or whether this interface could be grown. Other faces, endings or oxygen contents can give very different values."], "substrate": {"formula": "Rh2P", "space_group": "Fm-3m", "lattice_lengths_A": [5.498, 5.498, 5.498], "face": "(111)", "cells_in_the_ending": 1, "outer_planes_before_relaxing": "Rh, P at 0.8 Å, Rh at 1.6 Å", "on_the_relaxed_bare_face": "each element's outermost atom lies at a depth of 0.0 Å for Rh and 0.7 Å for P", "bare_work_function_eV": 4.69}, "film": {"formula": "ScAl3", "space_group": "Pm-3m", "lattice_lengths_A": [4.079, 4.079, 4.079], "face": "(111)", "cells_in_the_ending": 1, "outer_planes_before_relaxing": "ScAl₃, ScAl₃ at 2.4 Å", "on_the_relaxed_bare_face": "each element's outermost atom lies at a depth of 0.0 Å for Al and 0.2 Å for Sc", "note": "The lattice lengths are the unstrained crystal's, and the bare levels the strained film's.", "bare_work_function_eV": 4.36}, "fit": "4 cells of ScAl₃(111) on 9 of Rh₂P(111), with [1-10] along [10-1], in 117.8 Å² and 188 atoms; the film is strained by +1.1% and +1.1% in the plane and −0.3% along its normal", "values": {"work_of_separation_J_per_m2": 2.97, "shortest_distance_across_A": 2.34, "contact_potential_eV": -0.33}, "standard_errors": {}, "definitions": {"work_of_separation_J_per_m2": "The energy to part the interface into two relaxed slabs, with the film still strained.", "shortest_distance_across_A": "The shortest distance between an atom of the substrate and one of the film.", "contact_potential_eV": "The film's work function less the substrate's, on the bare faces that join."}, "search": ["the learned potential PET-MAD, with D3's dispersion, relaxed 32 placings, and has a work of separation of 3.31 J/m² for this one", "Rh₂P ends, before relaxing and in one cell of its face, in Rh, P at 0.8 Å, Rh at 1.6 Å", "ScAl₃ ends, before relaxing and in one cell of its face, in ScAl₃, ScAl₃ at 2.4 Å"], "other_endings": [], "bonding": "shortest distance across 2.34 Å (Al–Rh, the film's atom first); contacts within 1.17 times their covalent radii and 0.7 Å of both atoms' shortest: Al–Rh 20.4 per nm² at 2.34–3.06 Å, Sc–Rh 5.9 per nm² at 2.51–3.19 Å, Al–P 2.5 per nm² at 2.64–2.66 Å, Sc–P 2.5 per nm² at 2.98–2.99 Å", "structure": {"cell_A": [[11.663, 0.0, 0.0], [-5.832, 10.1, 0.0], [0.0, 0.0, 35.84]], "symbols": "Rh P Rh Rh P Rh Rh P Rh Rh P Rh Rh P Rh Rh P Rh Rh P Rh Rh P Rh Rh P Rh Rh P Rh Rh P Rh Rh P Rh Rh P Rh Rh P Rh Rh P Rh Rh P Rh Rh P Rh Rh P Rh Rh P Rh Rh P Rh Rh P Rh Rh P Rh Rh P Rh Rh P Rh Rh P Rh Rh P Rh Rh P Rh Rh P Rh Rh P Rh Rh P Rh Rh P Rh Rh P Rh Rh P Rh Rh P Rh Rh P Rh Rh P Rh Sc Al Al Al Sc Al Al Al Sc Al Al Al Sc Al Al Al Sc Al Al Al Sc Al Al Al Sc Al Al Al Sc Al Al Al Sc Al Al Al Sc Al Al Al Sc Al Al Al Sc Al Al Al Sc Al Al Al Sc Al Al Al Sc Al Al Al Sc Al Al Al Sc Al Al Al Sc Al Al Al Sc Al Al Al Sc Al Al Al", "substrate_atoms": 108, "positions_from_the_learned_potential_A": [[0.0, 2.24, 6.7], [-5.83, 10.1, 7.42], [1.95, 1.12, 8.23], [-5.83, 10.1, 9.8], [1.94, 1.12, 10.59], [0.0, 2.24, 11.37], [1.94, 1.11, 12.95], [-0.02, 2.23, 13.74], [-5.82, 10.09, 14.55], [-0.02, 2.24, 16.12], [-5.8, 10.09, 16.91], [1.94, 1.2, 17.72], [-1.94, 5.61, 6.7], [-1.94, 3.36, 7.42], [0.0, 4.49, 8.23], [-1.94, 3.37, 9.8], [-0.0, 4.49, 10.59], [-1.94, 5.61, 11.37], [-0.02, 4.48, 12.96], [-1.96, 5.61, 13.74], [9.69, 3.35, 14.57], [-1.96, 5.6, 16.11], [-1.94, 3.37, 16.96], [0.08, 4.53, 17.61], [-3.88, 8.97, 6.7], [-3.89, 6.73, 7.42], [-1.94, 7.85, 8.23], [-3.89, 6.73, 9.8], [-1.94, 7.86, 10.59], [-3.89, 8.98, 11.37], [-1.96, 7.86, 12.95], [-3.89, 8.98, 13.73], [-3.89, 6.75, 14.55], [-3.89, 8.98, 16.18], [-3.89, 6.77, 16.91], [-1.89, 7.83, 17.69], [3.89, 2.24, 6.7], [-1.94, 10.1, 7.42], [5.83, 1.12, 8.23], [-1.94, 10.1, 9.8], [5.83, 1.12, 10.59], [3.89, 2.24, 11.37], [5.83, 1.12, 12.97], [3.9, 2.23, 13.74], [-1.96, 10.09, 14.55], [3.9, 2.24, 16.11], [-1.97, 10.09, 16.91], [5.74, 1.07, 17.82], [1.95, 5.61, 6.7], [1.95, 3.36, 7.42], [3.89, 4.49, 8.23], [1.94, 3.37, 9.8], [3.89, 4.49, 10.59], [1.94, 5.61, 11.37], [3.91, 4.48, 12.96], [1.94, 5.61, 13.68], [1.94, 3.34, 14.47], [1.94, 5.61, 15.96], [1.94, 3.38, 16.76], [3.81, 4.53, 17.61], [0.0, 8.97, 6.7], [0.0, 6.73, 7.42], [1.95, 7.85, 8.23], [0.0, 6.73, 9.8], [1.94, 7.86, 10.59], [0.0, 8.98, 11.37], [1.94, 7.88, 12.96], [-0.0, 9.0, 13.74], [-0.03, 6.75, 14.47], [0.01, 9.0, 16.11], [0.01, 6.73, 16.77], [1.94, 7.76, 17.61], [7.78, 2.24, 6.7], [1.95, 10.1, 7.42], [9.72, 1.12, 8.23], [1.94, 10.1, 9.8], [9.72, 1.12, 10.59], [7.78, 2.24, 11.37], [9.72, 1.12, 12.96], [7.78, 2.25, 13.77], [7.78, 0.03, 14.57], [7.78, 2.24, 16.26], [1.94, 10.1, 16.96], [9.81, 1.07, 17.82], [5.83, 5.61, 6.7], [5.83, 3.36, 7.42], [7.78, 4.49, 8.23], [5.83, 3.37, 9.8], [7.77, 4.49, 10.59], [5.83, 5.61, 11.37], [7.77, 4.49, 12.97], [5.85, 5.61, 13.74], [5.86, 3.35, 14.57], [5.84, 5.6, 16.12], [5.83, 3.37, 16.96], [7.77, 4.6, 17.82], [3.89, 8.97, 6.7], [3.89, 6.73, 7.42], [5.83, 7.85, 8.23], [3.89, 6.73, 9.8], [5.83, 7.86, 10.59], [3.89, 8.98, 11.37], [5.84, 7.86, 12.95], [3.89, 9.0, 13.74], [3.91, 6.75, 14.48], [3.88, 8.99, 16.12], [3.87, 6.73, 16.77], [5.77, 7.82, 17.71], [4.87, 7.29, 29.07], [0.52, 4.78, 29.14], [3.39, 4.78, 29.14], [1.96, 7.25, 29.14], [1.95, 8.97, 26.7], [3.4, 6.44, 26.76], [0.51, 6.44, 26.76], [4.87, 8.98, 26.76], [1.96, 5.6, 24.39], [6.33, 8.12, 24.39], [3.41, 8.13, 24.38], [4.87, 5.6, 24.39], [4.84, 7.27, 21.99], [0.51, 4.77, 22.01], [3.4, 4.77, 22.0], [1.96, 7.27, 22.01], [1.95, 9.09, 19.78], [3.53, 6.52, 19.34], [0.38, 6.51, 19.34], [4.81, 9.13, 19.6], [-0.96, 7.29, 29.07], [6.35, 4.78, 29.14], [-2.44, 4.78, 29.14], [-3.88, 7.25, 29.14], [-3.88, 8.97, 26.7], [-2.43, 6.44, 26.76], [6.34, 6.44, 26.76], [-0.96, 8.98, 26.76], [7.79, 5.6, 24.39], [0.5, 8.12, 24.39], [-2.42, 8.13, 24.38], [-0.96, 5.6, 24.39], [-0.92, 7.26, 21.99], [6.31, 4.79, 22.11], [-2.4, 4.79, 22.11], [-3.87, 7.29, 21.89], [-3.88, 8.98, 19.39], [-2.52, 6.33, 19.59], [6.44, 6.32, 19.59], [-0.91, 9.11, 19.59], [7.78, 2.24, 29.07], [-2.4, 9.83, 29.14], [0.47, 9.83, 29.14], [4.87, 2.2, 29.14], [4.87, 3.92, 26.7], [6.32, 1.39, 26.76], [3.42, 1.39, 26.76], [7.78, 3.93, 26.76], [4.87, 0.55, 24.39], [9.24, 3.07, 24.39], [6.33, 3.08, 24.38], [7.79, 0.55, 24.39], [7.79, 2.24, 22.21], [-2.42, 9.81, 21.89], [0.49, 9.78, 22.11], [4.84, 2.24, 22.11], [4.97, 3.87, 19.77], [6.37, 1.42, 20.05], [3.58, 1.36, 19.59], [7.79, 3.87, 20.05], [1.95, 2.24, 29.07], [3.43, 9.83, 29.14], [-5.36, 9.83, 29.14], [-0.96, 2.2, 29.14], [-0.96, 3.92, 26.7], [0.49, 1.39, 26.76], [9.26, 1.39, 26.76], [1.95, 3.93, 26.76], [10.7, 0.55, 24.39], [3.41, 3.07, 24.39], [0.5, 3.08, 24.38], [1.96, 0.55, 24.39], [1.96, 2.28, 21.99], [3.43, 9.78, 22.11], [-5.33, 9.81, 21.89], [-0.93, 2.24, 22.11], [-1.06, 3.87, 19.78], [0.32, 1.37, 19.6], [9.2, 1.42, 20.05], [1.95, 3.78, 19.34]], "relaxed_positions_A": [[0.0, 2.24, 6.7], [-5.83, 10.1, 7.42], [1.95, 1.12, 8.23], [-5.83, 10.1, 9.8], [1.94, 1.12, 10.59], [0.0, 2.24, 11.37], [1.94, 1.1, 12.95], [-0.02, 2.23, 13.76], [-5.81, 10.09, 14.57], [-0.02, 2.25, 16.16], [-5.8, 10.08, 16.93], [1.94, 1.21, 17.77], [-1.94, 5.61, 6.7], [-1.94, 3.36, 7.42], [0.0, 4.49, 8.23], [-1.94, 3.37, 9.8], [-0.0, 4.49, 10.59], [-1.94, 5.61, 11.37], [-0.02, 4.48, 12.97], [-1.97, 5.61, 13.76], [9.67, 3.34, 14.59], [-1.96, 5.59, 16.16], [-1.95, 3.36, 16.99], [0.07, 4.53, 17.65], [-3.88, 8.97, 6.7], [-3.89, 6.73, 7.42], [-1.94, 7.85, 8.23], [-3.89, 6.73, 9.8], [-1.94, 7.86, 10.59], [-3.89, 8.98, 11.37], [-1.96, 7.87, 12.95], [-3.89, 8.98, 13.75], [-3.89, 6.76, 14.57], [-3.88, 8.98, 16.24], [-3.89, 6.77, 16.94], [-1.87, 7.81, 17.78], [3.89, 2.24, 6.7], [-1.94, 10.1, 7.42], [5.83, 1.12, 8.23], [-1.94, 10.1, 9.8], [5.83, 1.12, 10.59], [3.89, 2.24, 11.37], [5.82, 1.12, 12.97], [3.9, 2.23, 13.76], [-1.96, 10.09, 14.57], [3.91, 2.25, 16.16], [-1.98, 10.08, 16.94], [5.7, 1.05, 17.9], [1.95, 5.61, 6.7], [1.95, 3.36, 7.42], [3.89, 4.49, 8.23], [1.94, 3.37, 9.8], [3.89, 4.49, 10.59], [1.94, 5.61, 11.37], [3.91, 4.48, 12.97], [1.94, 5.61, 13.69], [1.94, 3.32, 14.49], [1.94, 5.61, 15.97], [1.94, 3.39, 16.78], [3.81, 4.54, 17.66], [0.0, 8.97, 6.7], [0.0, 6.73, 7.42], [1.95, 7.85, 8.23], [0.0, 6.73, 9.8], [1.94, 7.86, 10.59], [0.0, 8.98, 11.37], [1.94, 7.88, 12.97], [-0.01, 9.0, 13.76], [-0.04, 6.76, 14.49], [0.01, 9.0, 16.16], [0.03, 6.72, 16.78], [1.95, 7.77, 17.65], [7.78, 2.24, 6.7], [1.95, 10.1, 7.42], [9.72, 1.12, 8.23], [1.94, 10.1, 9.8], [9.72, 1.12, 10.59], [7.78, 2.24, 11.37], [9.72, 1.12, 12.97], [7.77, 2.25, 13.78], [7.77, 0.05, 14.59], [7.77, 2.25, 16.34], [1.95, 10.11, 16.99], [9.85, 1.05, 17.89], [5.83, 5.61, 6.7], [5.83, 3.36, 7.42], [7.78, 4.49, 8.23], [5.83, 3.37, 9.8], [7.77, 4.49, 10.59], [5.83, 5.61, 11.37], [7.77, 4.5, 12.97], [5.85, 5.6, 13.76], [5.87, 3.34, 14.59], [5.84, 5.59, 16.16], [5.83, 3.37, 17.0], [7.77, 4.64, 17.9], [3.89, 8.97, 6.7], [3.89, 6.73, 7.42], [5.83, 7.85, 8.23], [3.89, 6.73, 9.8], [5.83, 7.86, 10.59], [3.89, 8.98, 11.37], [5.85, 7.87, 12.95], [3.89, 9.0, 13.76], [3.93, 6.76, 14.49], [3.88, 9.0, 16.16], [3.87, 6.72, 16.78], [5.75, 7.82, 17.77], [4.85, 7.3, 29.14], [0.5, 4.79, 29.22], [3.37, 4.79, 29.22], [1.94, 7.27, 29.22], [1.94, 8.98, 26.78], [3.38, 6.45, 26.84], [0.49, 6.45, 26.84], [4.85, 8.99, 26.84], [1.94, 5.61, 24.47], [6.31, 8.14, 24.47], [3.4, 8.14, 24.46], [4.86, 5.61, 24.47], [4.83, 7.28, 22.04], [0.51, 4.78, 22.09], [3.38, 4.78, 22.1], [1.94, 7.27, 22.09], [1.94, 9.08, 19.8], [3.51, 6.51, 19.4], [0.37, 6.52, 19.39], [4.81, 9.13, 19.66], [-0.98, 7.3, 29.14], [6.33, 4.79, 29.22], [-2.46, 4.79, 29.22], [-3.89, 7.27, 29.22], [-3.9, 8.98, 26.78], [-2.45, 6.45, 26.84], [6.32, 6.45, 26.84], [-0.98, 8.99, 26.84], [7.77, 5.61, 24.47], [0.48, 8.14, 24.47], [-2.44, 8.14, 24.46], [-0.98, 5.61, 24.47], [-0.94, 7.27, 22.02], [6.29, 4.79, 22.17], [-2.4, 4.79, 22.17], [-3.89, 7.3, 21.96], [-3.88, 8.98, 19.43], [-2.54, 6.32, 19.66], [6.42, 6.32, 19.65], [-0.91, 9.14, 19.66], [7.77, 2.25, 29.14], [-2.41, 9.84, 29.22], [0.46, 9.84, 29.22], [4.85, 2.21, 29.22], [4.85, 3.93, 26.78], [6.3, 1.4, 26.84], [3.41, 1.4, 26.84], [7.77, 3.94, 26.84], [4.86, 0.56, 24.47], [9.22, 3.09, 24.47], [6.31, 3.09, 24.46], [7.77, 0.56, 24.47], [7.77, 2.24, 22.26], [-2.44, 9.81, 21.96], [0.48, 9.78, 22.17], [4.83, 2.25, 22.17], [4.96, 3.87, 19.81], [6.37, 1.42, 20.1], [3.57, 1.38, 19.66], [7.78, 3.87, 20.1], [1.93, 2.25, 29.14], [3.42, 9.84, 29.22], [-5.38, 9.84, 29.22], [-0.98, 2.21, 29.22], [-0.98, 3.93, 26.78], [0.47, 1.4, 26.84], [9.24, 1.4, 26.84], [1.94, 3.94, 26.84], [10.69, 0.56, 24.47], [3.39, 3.09, 24.47], [0.48, 3.09, 24.46], [1.94, 0.56, 24.47], [1.94, 2.27, 22.03], [3.41, 9.78, 22.17], [-5.33, 9.81, 21.96], [-0.94, 2.25, 22.17], [-1.06, 3.87, 19.8], [0.32, 1.37, 19.66], [9.18, 1.43, 20.1], [1.95, 3.8, 19.4]], "largest_force_eV_per_A": 0.028}, "run_times": ["structure search with the learned potential PET-MAD and D3 (188 atoms): 236 s on 16 vCPUs (Intel Xeon).", "r²SCAN+rVV10 relaxation of a slab in our DFT code, 3 runs (80 to 188 atoms): 48 to 508 s each on 16 vCPUs (AMD EPYC).", "r²SCAN+rVV10 single point of a slab in our DFT code (188 atoms): 273 s on 60 vCPUs (Intel Xeon).", "r²SCAN+rVV10 single point of a slab in our DFT code, 2 runs (80 to 108 atoms): 25 to 175 s each on 16 vCPUs (AMD EPYC)."]}